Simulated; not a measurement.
{"formula": "ZrTiCSe", "space_group": "P-3m1", "property": "relaxed structure and formation energy", "method": {"name": "r²SCAN", "program": "dft", "known_error": "On compounds other than oxides and halides in our tests, it missed measured formation enthalpies by 0.06 eV per atom and volumes by 1.6% on average. Its competing phases and elements may have used any of our builds. Put on one zero, their energies agreed within 0.13 meV per atom in nine of ten, but about one magnetic run in fifty ended in another state."}, "notes": ["A learned potential took the relaxation's first steps, and DFT finished it. No distortion of lower symmetry was looked for, except any that an order of spins or orbitals brings, so the crystal may be unstable against one.", "The hull is built from a list of measured and predicted phases of these elements, in the same method. Most of those were relaxed by a learned potential and then loosely by DFT, which in a few left the potential's cell as it was.", "In our tests the cohesive energies of 22 transition metals missed by 0.4 eV per atom on average, and a compound carries its elements' errors in proportion.", "The states at the Fermi level are averaged over about 0.1 eV.", "A label such as C1 counts that element's sites, in the structure's order.", "Our list of phases has no other structure of this formula, so none was compared."], "structure": {"cell": {"a": 3.384, "c": 12.089}, "sites": [["Zr", "2d", "1/3", "2/3", 0.1023], ["Ti", "2d", "1/3", "2/3", 0.4132], ["C", "1a", 0, 0, 0], ["C", "1b", 0, 0, 0.5], ["Se", "2d", "1/3", "2/3", 0.7353]], "relaxed_in": "r²SCAN", "before_relaxation": {"source": "a calculated one from the Open Quantum Materials Database", "space_group": "P-3m1", "cell": {"a": 3.383, "c": 12.148}, "sites": [["Zr", "2d", "1/3", "2/3", 0.1025], ["Ti", "2d", "1/3", "2/3", 0.4134], ["C", "1a", 0, 0, 0], ["C", "1b", 0, 0, 0.5], ["Se", "2d", "1/3", "2/3", 0.7346]]}}, "values": {"formation_energy_eV_per_atom": -1.276, "energy_above_hull_meV_per_atom": 29, "cohesive_energy_eV_per_atom": 6.4, "band_gap_eV": 0.0, "states_at_fermi_level_per_eV_per_atom": 0.19, "unenhanced_sommerfeld_coefficient_mJ_per_K2_per_mol_of_atoms": 0.44, "density_g_per_cm3": 6.37, "volume_Å3_per_atom": 14.99, "magnetic_order": "none", "dimensions_of_bonding": 3, "is_polar": false, "nearest_neighbours_Å": {"Ti–C": 2.22, "Zr–C": 2.31, "Ti–Se": 2.65}, "neighbours": {"Zr": "3 C at 2.31 Å, 3 Se at 2.77 Å and 9 Zr (3 at 3.15 and 6 at 3.38 Å) [ZrC₃Se₃ octahedron, angles 75 to 95°]", "Ti": "3 C at 2.22 Å, 3 Se at 2.65 Å and 9 Ti (3 at 2.87 and 6 at 3.38 Å) [TiC₃Se₃ octahedron, angles 79 to 99°]", "C1": "6 Zr at 2.31 Å", "C2": "6 Ti at 2.22 Å", "Se": "3 Ti at 2.65 Å and 3 Zr at 2.77 Å"}, "shortest_distances_of_other_pairs_Å": {"Zr–Ti": 3.76}, "lowest_mixture_of_other_formulas": [{"formula": "Ti2CSe", "space_group": "P6_3/mmc", "share_of_atoms": 0.5, "formation_energy_eV_per_atom": -1.22, "structure_is_by_analogy": true}, {"formula": "Zr2CSe", "space_group": "P6_3/mmc", "share_of_atoms": 0.5, "formation_energy_eV_per_atom": -1.39, "structure_is_by_analogy": true}], "energy_above_that_mixture_meV_per_atom": 29}, "notes_on_the_results": {"notes": ["Through its 3 C and 3 Se, Zr shares a face with 1 Ti, edges with 9 Zr, and corners with 3 Zr (Zr–C–Zr 180°) and 6 Ti. Through its 3 C and 3 Se, Ti shares a face with 1 Zr, edges with 9 Ti, and corners with 6 Zr and 3 Ti (Ti–C–Ti 180°).", "The formation energy is relative to ω-Zr (lower in r²SCAN than its usual form), ω-Ti (lower in r²SCAN than its usual form), graphite and trigonal Se.", "No lower state came from starting with parallel spins.", "Its electrons could fill whole bands, but these overlap the next by at least 0.77 eV."]}, "run_times": {"relaxation_and_ground_state": ["The learned potential PET-MAD, first guess at the structure, which DFT may not use (8 atoms): 9 s on 4 vCPUs (Intel Xeon).", "r²SCAN single point, 5 runs (8 atoms): from 11 s (324 k-points, light settings) to 25 s (900 k-points) on 4 vCPUs (Intel Xeon), summing to 82 s.", "r²SCAN relaxation (8 atoms, 363 k-points, 6 steps): 25 s on 4 vCPUs (Intel Xeon).", "r²SCAN single point with band energies (8 atoms, 576 k-points, bands at 246 k-points): 11 s on 16 vCPUs (Intel Xeon).", "Together these used 11 vCPU-minutes."]}}